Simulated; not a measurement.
{"formula": "LuNiZn4", "space_group": "P-6m2", "property": "Bader charges", "method": {"name": "r²SCAN, with Bader's analysis of the density", "program": "our DFT code", "known_error": "In our tests on over 100 crystals, our DFT code's and VASP's mean charges of an element differed by 0.01 e in the median, and by about 0.3 e at most, in perchlorates, where our DFT code's match a calculation with all the electrons."}, "notes": ["Sites are numbered by element in the order of the structure's list, and are given only where an element's atoms differ by 0.05 e or more.", "A Bader charge is not an oxidation state: in a salt it's usually smaller, and in an alloy it also counts how the atoms share the space.", "Our own script averages the atoms' charges, and gives any maximum of the density on a bond between two like atoms of a non-metal or metalloid to those atoms.", "Electrons between the atoms, as in an electride, count as an atom's unless the density has a maximum there."], "values": {"mean_charges_e": {"Lu": 1.62, "Ni": -0.66, "Zn": -0.24}, "charges_of_unlike_sites_e": {"Zn1": -0.29, "Zn2": -0.23}, "mean_basin_volumes_Å3": {"Lu": 15.6, "Ni": 15.2, "Zn": 15.2}}, "structure": {"cell": {"a": 5.059, "c": 4.139}, "sites": [["Lu", "1a", 0, 0, 0], ["Ni", "1c", "1/3", "2/3", 0], ["Zn", "1e", "2/3", "1/3", 0], ["Zn", "3k", 0.4968, 0.5032, 0.5]], "relaxed_in": "r²SCAN", "starting_structure": "a calculated one, made by putting other elements into a structure from the Materials Project or the Crystallography Open Database and relaxing it with the learned potential PET-OMat"}, "ground_state": {"method": "r²SCAN", "program": "our DFT code", "energy_above_hull_meV_per_atom": 11, "magnetic_order": "none"}, "run_times": {"this_property": ["Our DFT code, r²SCAN single point with Bader charges (6 atoms, 1,200 k-points): 36 s on 4 vCPUs (Intel Xeon)."]}}